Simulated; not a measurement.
{"formula": "CaBi2O4", "space_group": "C2/m", "property": "point defect", "of": {"defect": "interstitial H"}, "method": {"name": "DD-RSH-CAM supercell at one k-point, with the atoms held where r²SCAN left them after a search in PBEsol, and corrected for its size", "program": "VASP 6.6.1, with our DFT code for the band gap and the permittivities, and pydefect 0.10.1 for the correction"}, "notes": ["Charges from +1 to −1 were calculated, in a supercell of 56 atoms whose images lie 9.7 Å apart. There, at one mean-value k-point, away from Γ, VASP relaxed twelve defect structures with PBEsol, and then, with r²SCAN, the best at each charge that the defect held. A relaxation stops, often at its first step in the second functional, once it is predicted to gain under 4 meV more in the first or 8 meV in the second, and that gain is counted. One that runs out of steps may have up to 50 meV left. The size correction (after Kumagai and Oba) uses a static permittivity of 7 to 43 by axis.", "VASP then ran DD-RSH-CAM on four of the defect's structures and on the perfect cell, with the atoms held. Those are the states that were stable in r²SCAN or might become so, and the hybrid hasn't tested any other charge. The valence-band top is the perfect cell's highest level, moved by r²SCAN's step from its k-point to the true top, and the gap of 3.8 eV is DD-RSH-CAM's by our DFT code. These values leave out spin–orbit coupling, which narrows the ground state's gap by 0.07 eV. DD-RSH-CAM's share of exact exchange falls from 100% at short range to 22% at long range, which is the inverse of the crystal's electronic permittivity, and is half way between at 0.4 Å.", "Only its likeliest places were calculated, so a lower one may have been missed. Only the nearest neighbours are listed, so longer bonds may be left out.", "In our tests on nine oxides of Zn, Cd or main-group metals, DD-RSH-CAM's gap was always wider than the measured one, by 0.7 eV on average. So this gap may be too wide, and levels may lie nearer one edge or both than is given."], "caution": "Some of these results are doubtful; see the notes after them.", "structure": {"cell": {"a": 11.241, "b": 3.519, "c": 6.653, "beta": 112.82}, "sites": [["Ca", "2a", 0, 0, 0], ["Bi", "4i", 0.2131, 0, 0.7294], ["O", "4i", 0.1831, 0, 0.3236], ["O", "4i", 0.368, 0, 0.0434]], "relaxed_in": "r²SCAN", "starting_structure": "a calculated one from the Alexandria database"}, "values": {"host_band_gap_eV": 3.8, "stable_charges": [1, 0], "further_charges_may_be_stable": true, "transition_levels": [{"charges": "+1/0", "above_valence_band_eV": 3.7, "below_conduction_band_eV": 0.09}]}, "ground_state": {"method": "r²SCAN", "program": "our DFT code", "energy_above_hull_meV_per_atom": 27, "magnetic_order": "none"}, "notes_on_the_results": {"notes": ["As the Fermi level rises through the gap, the defect's charge goes from +1 to 0. (+1/0) lies 3.70 eV above the valence-band top and 0.09 eV below the conduction-band bottom. No negative state was found to be stable in the gap (but no starting structure put a second electron into the first one's distortion).", "Counting from the valence-band top, the study from r²SCAN's energies, in HSE06's gap of 2.9 eV, has (+1/0) at 2.70 eV. That puts (+1/0) 0.21 eV below HSE06's conduction-band bottom. That study's energy at a charge of 0 isn't plain r²SCAN's, whose self-interaction tends to spread a carrier. The trapped electron's energy is taken from its orbital, as calculated in the same structure without that carrier.", "At a charge of +1, it has 1 O at 0.97 Å, and one O atom has moved 0.8 Å towards it. At a charge of 0, with one unpaired electron and 61% of the atoms' spin on one Bi, it has 1 O at 0.97 Å, and one O atom has moved 0.8 Å towards it.", "At a charge of −1, DD-RSH-CAM leaves a force of 0.9 eV/Å, net of any in the perfect cell, on an atom of a localised state that misses being stable by 0.16 eV, so that state might gain up to some tenths of an eV by relaxing.", "The remaining notes are on the crystal's structure and ground state.", "The crystal lies 27 meV per atom above another structure of this formula, one from the Materials Project in space group C2/c.", "Without spin–orbit coupling, a wide gap in r²SCAN of an oxide of Bi is typically within about 10% of the measured edge of absorption."], "on_the_method": {"known_error": "This sort of defect wasn't checked systematically, but donors' levels deeper than 0.1 eV were 0.4 eV from measured ones on average, and anion vacancies' 0.2 eV."}}, "run_times": {"this_property": ["Our DFT code, r²SCAN DFPT permittivity and Born charges with their ground state (7 atoms, 120 k-points, further k-points of its own for the field's response): 14 s on 16 vCPUs (AMD EPYC).", "Our DFT code, RPA@r²SCAN dielectric matrix at one q-point with its ground state (7 atoms, 6 k-points, 1,089 empty bands, 150 eV screening cutoff): 12 s on 16 vCPUs (AMD EPYC).", "Our DFT code, DD-RSH-CAM single point (7 atoms, 80 k-points): 31 s on 16 vCPUs (AMD EPYC).", "Our DFT code, DD-RSH-CAM's screened stand-in single point with band energies (7 atoms, 80 k-points, bands at 2 k-points): 39 s on 16 vCPUs (AMD EPYC).", "Our DFT code, r²SCAN single point (7 atoms, 80 k-points): 6 s on 4 vCPUs (AMD EPYC).", "Our DFT code, HSE06 single point with band energies (7 atoms, 80 k-points, bands at 2 k-points): 36 s on 16 vCPUs (AMD EPYC).", "Our DFT code, r²SCAN single point with band energies (7 atoms, 225 k-points, bands at 4 k-points): 9 s on 4 vCPUs (AMD EPYC).", "Our DFT code, r²SCAN DFPT Γ-point phonons, permittivity and Born charges with their ground state (7 atoms, 120 k-points, further k-points of its own for the field's response): 20 s on 16 vCPUs (AMD EPYC).", "pydefect, finite-size charge corrections, 19 runs: 2 to 3 s each on 4 vCPUs, summing to 43 s.", "Its runs, timed or not, include those on the perfect crystal, and the semilocal search for the defect's structures."]}}